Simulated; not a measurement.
{"series": "Core levels after a step on TiN(111), with a full layer of O in the places of the next N, and H on one O in three: MMe₃ binds at O–H and loses Me as CH₄", "what_changes": "the central atom M", "about": "These values are gathered from the members' own records, and the series may have further members that aren't given here. A pair of members is compared in the methods that have both. The methods disagree on it if two put it in opposite orders, each by more than any stated margin, and it's otherwise too close to tell if one is within that margin. Signs are counted likewise. A percentage is null where the mean size is within the margin. Agreement between methods doesn't show that they're right.", "quantities": [{"quantity": "C 1s binding energy from the Fermi level, in eV", "methods_and_checks": ["Plane-wave PAW DFT in VASP 6.6.1, as the difference of total energies with and without a core hole, corrected on a surface for the hole's periodic images. Each functional takes the same structure, which r²SCAN+rVV10 in our DFT code relaxed, mostly from a learned potential's proposal. Each element's binding energies are tied to one measured line, so the functionals' agreement on their size shows little, and it's their changes between members that test them. The runs have a frozen core, and on our test molecules r²SCAN's 2p shifts of Al, Si, P and S were on average 6 to 7% larger than all-electron PySCF's, by up to 0.6 eV, and some metals' were off by as large a share or more. A small shift whose initial- and final-state parts nearly cancel can be off by a larger one. A member with unlike atoms of an element gives the sort that its note names. Unless the quantity names an element, that atom can be of another element from one member to the next, as the one that binds comes first. Outside metals each face has its own zero, its vacuum level, so a change of binding energy between faces includes that of their potentials, and spectra wouldn't show it as it stands. Members can differ in their site and coverage, and their own records have the known errors."], "members": [{"member": "Al (monomer)", "note": "1s of C in C2H6Al, bonded to 3 H and Al; the mean of 1 at 283.37 and 1 at 284.03 in r²SCAN; its own record has a doubt; its sort is unchecked against measurements. With a hole in every cell the work function is under 2 eV, so the species probably draws too many electrons.", "r²SCAN": 283.7, "RPBE": 283.81, "PBEsol": 283.76}, {"member": "In", "note": "1s of C in C2H6In, bonded to 3 H and In; its own record has a doubt; its sort is unchecked against measurements. With a hole in every cell the work function is under 2 eV, so the species probably draws too many electrons.", "r²SCAN": 284.44, "RPBE": 284.4, "PBEsol": 284.42}], "agreement": {"margin": 0.1, "all methods": {"on_each_member's_sign": {"agree": 2, "disagree": 0}, "on_each_pair's_order": {"agree": 1, "disagree": 0}}, "RPBE against r²SCAN": {"on_each_member's_sign": {"agree": 2, "disagree": 0}, "on_each_pair's_order": {"agree": 1, "disagree": 0}, "mean_difference": 0.035, "mean_absolute_difference_as_percent_of_the_mean_size": 0.0, "mean_absolute_difference_in_changes_between_members_as_percent_of_their_mean_size": 20.3}, "PBEsol against r²SCAN": {"on_each_member's_sign": {"agree": 2, "disagree": 0}, "on_each_pair's_order": {"agree": 1, "disagree": 0}, "mean_difference": 0.02, "mean_absolute_difference_as_percent_of_the_mean_size": 0.0, "mean_absolute_difference_in_changes_between_members_as_percent_of_their_mean_size": 10.8}}}]}